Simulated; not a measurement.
{"formula": "BaCoRuO6", "space_group": "P312", "property": "Bader charges", "method": {"name": "r²SCAN+U (U = 2.3 eV on Co), with Bader's analysis of the density", "program": "our DFT code", "known_error": "In our tests on over 100 crystals, our DFT code's and VASP's mean charges of an element differed by 0.01 e in the median, and by about 0.3 e at most, in perchlorates, where our DFT code's match a calculation with all the electrons."}, "notes": ["A Bader charge is not an oxidation state: in a salt it's usually smaller, and in an alloy it also counts how the atoms share the space.", "Our own script averages the atoms' charges, and gives any maximum of the density on a bond between two like atoms of a non-metal or metalloid to those atoms.", "The remaining notes are on the crystal's structure and ground state.", "r²SCAN+U can choose the wrong magnetic order, or give one to a crystal that really has none."], "caution": "The crystal's structure or ground state is in some doubt; see the notes after the results.", "values": {"mean_charges_e": {"Ba": 1.71, "Co": 1.59, "Ru": 2.31, "O": -0.93}, "mean_basin_volumes_Å3": {"Ba": 25.1, "Co": 6.9, "Ru": 9.2, "O": 13.9}}, "structure": {"cell": {"a": 5.057, "c": 5.642}, "sites": [["Ba", "1a", 0, 0, 0], ["Co", "1d", "1/3", "2/3", 0.5], ["Ru", "1f", "2/3", "1/3", 0.5], ["O", "6l", 0.0024, 0.3978, 0.6873]], "relaxed_in": "r²SCAN+U (U = 2.3 eV on Co)", "starting_structure": "a calculated one from the Alexandria database"}, "ground_state": {"method": "r²SCAN+U", "program": "our DFT code", "energy_above_hull_meV_per_atom": 45, "magnetic_order": "antiferromagnetic"}, "notes_on_the_results": {"notes": ["The remaining notes are on the crystal's structure and ground state.", "The crystal has moments on Ru, which has no U, and in our tests on such compounds the gap in r²SCAN+U was typically a third of HSE06's.", "The ground state leaves out spin–orbit coupling, which is strong on Ru, and can change or remove the moments, and with them the order and any gap."]}, "run_times": {"this_property": ["Our DFT code, r²SCAN+U single point with Bader charges (18 atoms, 256 k-points, spin-polarised): 31 s on 16 vCPUs (AMD EPYC)."]}}